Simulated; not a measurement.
{"formula": "W2B", "space_group": "I4/mcm", "property": "surface energy and work function", "of": {"face": "(1 1 0)", "terminations": ["half a plane of W, with 2 B at 0.63 Å beneath it as cut", "half a plane of W, with 2 W at 1.34 Å beneath it as cut"]}, "method": {"name": "r²SCAN on a slab", "program": "dft", "known_error": "In our r²SCAN tests, work functions were 0.2 eV too low on average and up to 0.7 (37 faces of 16 crystals), and five elements' mean surface energies within 21% of measurement; compounds' are untested."}, "notes": ["The surface stress is rough: in our test on one face of a metal, it went from 0.8 to 1.9 N/m with the mesh and the thickness.", "The cut leaves half of one plane on each side, and a face that ends in a whole plane can have very different values.", "The cut breaks 40.1 W–W (2.67 to 3.04 Å) and 32.1 W–B (2.38 Å) bonds per nm², for the two new faces together.", "The slab's two sides differ, so its energy and stress are their means, and any pair of numbers is in the order of the terminations.", "The slab is bare and stoichiometric. A learned potential (PET-OMat) chose its cut and starting positions, from which r²SCAN relaxed it, with its middle held. A reconstruction may have been missed, and no other thickness was tried.", "The values leave out spin–orbit coupling."], "values": {"mean_surface_energy_J_per_m2": 3.78, "work_function_eV": [4.08, 4.54], "mean_tensile_surface_stress_averaged_over_directions_N_per_m": 3.3, "outer_atoms_move_out_from_slab_middle_A": [{"W": -0.07}, {"W": -0.23}]}, "structure": {"cell": {"a": 5.561, "c": 4.758}, "sites": [["W", "8h", 0.1699, 0.6699, 0], ["B", "4a", 0, 0, 0.25]], "relaxed_in": "r²SCAN", "starting_structure": "a measured one from the Crystallography Open Database", "slab": {"atoms": 48, "thickness_A": 15.7, "surface_cell": {"a": 4.76, "b": 7.86, "gamma": 90.0}}}, "ground_state": {"method": "r²SCAN", "program": "dft", "energy_above_hull_meV_per_atom": 0, "magnetic_order": "none"}, "notes_on_the_results": {"notes": ["Relaxing forms new B–B bonds of 1.81 Å.", "Another cut of this face gives 3.83 J/m², as the mean of its two sides."]}, "run_times": {"this_property": ["The learned potential PET-OMat, screening and relaxations of candidate slabs, 3 runs (at most 112 atoms): from 57 s (1 face) to 3.0 min (13 faces) on 16 vCPUs (Intel Xeon), summing to 4.9 min.", "r²SCAN relaxation in a fixed cell, 5 runs (cell with vacuum): from 70 s (24 atoms, 64 k-points, 5 steps) to 18 min (60 atoms, 28 k-points, 13 steps) on 16 vCPUs, summing to 33 min.", "r²SCAN single point, 7 runs: from 25 s (12 atoms, 1,400 k-points) to 2.1 min (60 atoms, 50 k-points, cell with vacuum) on 16 vCPUs, summing to 6.2 min.", "r²SCAN single point, 3 runs (6 atoms): from 24 s (2,448 k-points) to 29 s (2,800 k-points) on 4 vCPUs (AMD EPYC), summing to 78 s.", "Together these used 12 vCPU-hours.", "These runs were for 5 cuts of its faces together."]}}